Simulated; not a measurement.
{"formula": "Cs2In2Br5", "space_group": "Ima2", "property": "Bader charges", "method": {"name": "r²SCAN+rVV10, with Bader's analysis of the density", "program": "our DFT code", "known_error": "In our tests on over 100 crystals, our DFT code's and VASP's mean charges of an element differed by 0.01 e in the median, and by about 0.3 e at most, in perchlorates, where our DFT code's match a calculation with all the electrons."}, "notes": ["Sites are numbered by element in the order of the structure's list, and are given only where an element's atoms differ by 0.05 e or more.", "A Bader charge is not an oxidation state: in a salt it's usually smaller, and in an alloy it also counts how the atoms share the space.", "Our own script averages the atoms' charges, and gives any maximum of the density on a bond between two like atoms of a non-metal or metalloid to those atoms.", "Electrons between the atoms, as in an electride, count as an atom's unless the density has a maximum there."], "caution": "The crystal's structure or ground state is in some doubt; see the notes after the results.", "structure": {"cell": {"a": 23.971, "b": 7.805, "c": 7.806}, "sites": [["Cs", "8c", 0.1122, -0.0088, 0], ["In", "4a", 0, 0, 0.5019], ["In", "4b", 0.25, 0.4975, -0.0108], ["Br", "4b", 0.25, 0.6547, 0.3341], ["Br", "8c", -0.0005, 0.75, 0.252], ["Br", "8c", 0.1208, 0.0018, 0.5007]], "relaxed_in": "r²SCAN+rVV10", "starting_structure": "a calculated one from the Alexandria database"}, "values": {"mean_charges_e": {"Cs": 0.87, "In": 0.88, "Br": -0.7}, "charges_of_unlike_sites_e": {"In1": 1.1, "In2": 0.66, "Br1": -0.73, "Br2": -0.66, "Br3": -0.74}, "mean_basin_volumes_Å3": {"Cs": 41.4, "In": 28.2, "Br": 41.1}}, "ground_state": {"method": "r²SCAN+rVV10", "program": "our DFT code", "energy_above_hull_meV_per_atom": 66, "magnetic_order": "none"}, "notes_on_the_results": {"notes": ["The basins leave out 6% of the cell, where the density is under 0.001 electrons per bohr³.", "The remaining notes are on the crystal's structure and ground state.", "The crystal's relaxation moved far from the starting structure."]}, "run_times": {"this_property": ["Our DFT code, r²SCAN+rVV10 single point with Bader charges (18 atoms, 147 k-points): 56 s on 16 vCPUs (Intel Xeon)."]}}